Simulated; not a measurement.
{"formula": "C11H9F3RuS", "space_group": "P-1", "property": "band gap", "method": {"name": "HSE06, without phonons or spin–orbit coupling, but for the values that name the coupling", "program": "dft", "known_error": "In our tests on crystals of molecules or rare-gas atoms, HSE06's gap was 2 to 4.6 eV narrower than our G₀W₀'s and 3.8 narrower than one measured band gap, though 0.3 above one edge of absorption."}, "notes": ["If this gap lies between the filled and the empty d levels of Ru, excitations within that shell can absorb light far below it.", "Coordinates of k are in the reciprocal axes of the conventional cell."], "values": {"band_gap_eV": 5.21, "gap_type": "direct", "valence_top_at": "zone-boundary point k = (0, 0.5, 0.5)", "conduction_bottom_at": "zone-boundary point k = (0, 0.5, 0.5)", "least_direct_gap_eV": 5.21, "band_gap_with_spin_orbit_eV": 5.2}, "structure": {"cell": {"a": 5.567, "b": 9.761, "c": 10.079, "alpha": 87.66, "beta": 87.76, "gamma": 75.1}, "sites": [["Ru", "2i", 0.0576, 0.293, 0.1922], ["C", "2i", 0.0985, 0.4781, 0.7972], ["C", "2i", 0.0975, 0.5406, 0.6666], ["C", "2i", 0.0783, 0.1682, 0.0134], ["C", "2i", 0.138, 0.8729, 0.7939], ["C", "2i", 0.1637, 0.8113, 0.9251], ["C", "2i", 0.1232, 0.0678, 0.2253], ["C", "2i", 0.1542, 0.3931, 0.3649], ["C", "2i", 0.1531, 0.4947, 0.1537], ["C", "2i", 0.2466, 0.8099, 0.3492], ["C", "2i", 0.2562, 0.0938, 0.1059], ["C", "2i", 0.3096, 0.4152, 0.2541], ["H", "2i", 0.1176, 0.202, 0.9133], ["H", "2i", 0.2607, 0.4193, 0.8491], ["H", "2i", 0.2584, 0.5382, 0.6027], ["H", "2i", 0.215, 0.3354, 0.4563], ["H", "2i", 0.2122, 0.5305, 0.058], ["H", "2i", 0.2855, 0.8777, 0.7222], ["H", "2i", 0.3375, 0.7589, 0.9705], ["H", "2i", 0.4555, 0.0607, 0.0917], ["H", "2i", 0.5098, 0.3781, 0.2468], ["S", "2i", 0.2625, 0.9903, 0.3721], ["F", "2i", 0.0134, 0.796, 0.3451], ["F", "2i", 0.3573, 0.7285, 0.4517], ["F", "2i", 0.3638, 0.755, 0.2365]], "relaxed_in": "r²SCAN+rVV10", "starting_structure": "a measured one from the Crystallography Open Database"}, "ground_state": {"method": "r²SCAN+rVV10", "program": "dft", "energy_above_hull_meV_per_atom": 289, "band_gap_eV": 3.93, "magnetic_order": "none"}, "notes_on_the_results": {"notes": ["The gap with spin–orbit coupling is HSE06's, less the 0.01 eV that the coupling takes from the gap in r²SCAN on this structure.", "The remaining notes are on the crystal's structure and ground state.", "Its volume ends 6% smaller than in the measured structure from which it began. The calculation leaves out thermal and zero-point expansion."]}, "run_times": {"this_property": ["HSE06 single point with band energies (50 atoms, 12 k-points, bands at 5 k-points): 38 s on 16 vCPUs (Intel Xeon).", "r²SCAN single point, 2 runs (50 atoms): 10 s (20 k-points) and 37 s (84 k-points) on 16 vCPUs (Intel Xeon).", "r²SCAN single point with band energies, 3 runs (50 atoms, 20 k-points): from 13 s (bands at 15 k-points) to 18 s (bands at 75 k-points) on 16 vCPUs, summing to 46 s.", "r²SCAN+SOC single point with band energies (50 atoms, 20 k-points, with a search for the band edges over many further k-points): 69 s on 16 vCPUs (Intel Xeon).", "Together these used 53 vCPU-minutes.", "Of these, the runs added for a study of the band edges with spin–orbit coupling (methods run: r²SCAN, r²SCAN+SOC) used 43 vCPU-minutes.", "A calculation may also rest on runs that weren't added for it."]}}